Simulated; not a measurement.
{"formula": "Sr3NiInO6", "space_group": "C2/c", "property": "band gap and magnetic moments under pressure", "method": {"name": "r²SCAN+U (U = 2.4 eV on Ni), from cells of slightly less and more volume with the shape and atoms relaxed, at 0 K", "program": "dft", "known_error": "In our tests of r²SCAN on nine mostly stiff crystals without moments, the gap's dE/d ln V was on average 1.0 eV from the measured one and its dE/dP 7 meV per GPa, though a soft crystal's error per GPa can be many times that, and those tests say nothing of a magnet's slopes."}, "notes": ["The remaining notes are on the crystal's structure and ground state.", "In our tests on oxides, the gap in r²SCAN with a U missed measured ones by 0.5 eV on average, and was about as often too wide as too narrow.", "r²SCAN+U can choose the wrong magnetic order, or give one to a crystal that really has none."], "caution": "Some of these results are doubtful; see the notes after them.", "values": {"gap_slope_with_pressure_meV_per_GPa": 0.6, "gap_slope_with_log_volume_eV": -0.07, "least_direct_gap_slope_with_log_volume_eV": -0.1, "log_moment_slope_with_log_volume": 0.88, "hydrostatic_bulk_modulus_GPa": 118}, "structure": {"cell": {"a": 9.063, "b": 9.616, "c": 6.85, "beta": 92.45}, "sites": [["Sr", "4e", 0, 0.1192, 0.25], ["Sr", "8f", 0.1865, 0.4333, 0.3794], ["Ni", "4c", 0.25, 0.25, 0], ["In", "4e", 0, 0.7446, 0.25], ["O", "8f", 0.0696, 0.3469, 0.0451], ["O", "8f", 0.1258, 0.0929, 0.9136], ["O", "8f", 0.2221, 0.3214, 0.7048]], "relaxed_in": "r²SCAN+U (U = 2.4 eV on Ni)", "starting_structure": "a calculated one from the Alexandria database"}, "ground_state": {"method": "r²SCAN+U", "program": "dft", "energy_above_hull_meV_per_atom": 0, "band_gap_eV": 0.83, "magnetic_order": "ferromagnetic", "kind_of_order_is_decided_in_this_method": false}, "notes_on_the_results": {"notes": ["With 2% less and more volume (steps of 0.02 in ln V), and the shape and atoms relaxed, in the same magnetic order, the pressure changes by +2.48 and −2.26 GPa, which is a bulk modulus of 118 GPa. Each 1% of volume changes a by 0.28%, b by 0.38% and c by 0.34%, and the angles too.", "The r²SCAN+U gap changes by +1 meV when squeezed and by −1 meV when stretched, so dE/d ln V is −0.07 eV and dE/dP is 0.6 meV per GPa.", "The least direct gap changes by +2 meV when squeezed and by −2 meV when stretched, so its dE/d ln V is −0.10 eV and its dE/dP is 0.8 meV per GPa.", "The integral of the spin density's size, which is 0.13 μB per atom, changes by −1.72% when squeezed and by +1.80% when stretched, so d ln m/d ln V is 0.88. The net moment doesn't change.", "A slope of under 1 eV in the volume is within the method's error, so even its sign is unsure.", "The remaining notes are on the crystal's structure and ground state.", "The magnetic order is undecided, since the lowest states are too close to rank with confidence.", "The gap depends on the order: in r²SCAN+U and on the same k-points, another state, with opposed spins and no net moment, has a gap that is 0.17 eV wider."]}, "run_times": {"this_property": ["r²SCAN+U relaxation in a fixed cell, 7 runs (22 atoms, 128 k-points, spin-polarised): from 32 s (1 step) to 76 s (5 steps) on 16 vCPUs (AMD EPYC), summing to 6.2 min.", "r²SCAN+U single point with band energies, 3 runs (22 atoms, 128 k-points, spin-polarised): from 34 s to 35 s (both of those: bands at 62 k-points) on 16 vCPUs (AMD EPYC), summing to 1.7 min.", "Together these used 2.1 vCPU-hours."]}}